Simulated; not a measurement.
{"material": "monolayer h-BN on Al(100)", "family": "monolayer boron nitride on conductors", "design": {"channel": "h-BN", "contact": "Al", "face": "(100)"}, "system": "monolayer h-BN on Al(100)", "channel": "h-BN", "contact": "Al", "contact_structure": "fcc", "contact_face": "(100)", "method": "One unstrained sheet on a slab of the contact, relaxed in r²SCAN+rVV10 by our DFT code, with 0.1 eV of Gaussian smearing, from a structure that the learned potential PET-MAD had chosen and relaxed. The free sheet's HSE06 band edges, with spin–orbit shifts from r²SCAN in VASP, are placed by the electrostatic potential at the sheet's innermost atoms. The values are the cells' weighted mean.", "check_against_measurements": {"summary": "Against published spectra on nine clean conductors (graphite, and faces of Cu, Ni, Pt, Ir, Rh and Ru, such as those of Fernandez et al.), the hole barriers were all too low, by 0.49 eV on average. The change from one contact to another was 0.40 eV off (root mean square), against 0.93 for predicting no change, or 0.39 against 0.52 without Ni. Rh counts at the upper of its two bands, and Ru at an upper band that was read by eye from a figure of Brugger et al. (2008). With the value that they state, the change is 1.14 eV off, against 1.44. A tenth measured contact gave no result. The other properties, the metallic compounds and the layered conductors but graphite weren't compared. These figures are from single relaxations, with no second start close to the contact.", "properties": {"hole barrier": {"bar": "missed, with an error in a change of 1.14 eV if Ru counts at its source's own value, against a bar of 0.40 and 1.44 for predicting no change, though the least resolved change rests on the 0.40 eV that its upper band gives", "least_change_taken_as_resolved": "0.4 eV"}}}, "known_limit": "A grown sheet's large moiré, with its tightly and loosely bound regions, isn't represented. Free h-BN's calculated conduction edge lies at Γ and near the vacuum level, so it is probably a diffuse state outside the sheet, which a contact would move. It was shifted rigidly all the same. The barrier to the sheet's own band at K is about 0.5 eV higher.", "limits": "This is an ideal, clean and static contact to an undoped sheet, unlike a metal that is evaporated straight onto one. The free sheet's edges are moved rigidly, which leaves out the contact's screening of the gap and the mixing of their states. Barriers read from transistors can be far lower. Only pure Fe, Co and Ni have spin, and no charge density wave is looked for, though a contact's free top layer can relax into one. The sheet can shift one thin slab's work function by up to about 0.3 eV.", "definitions": "The electron barrier is the sheet's conduction edge less the Fermi level, and the hole barrier the Fermi level less its valence edge. The spacing is between the two facing planes of atoms. The work of separation parts the two without letting either relax.", "free_sheet": {"structure": "honeycomb", "lattice_A": [2.499, 2.499], "ionisation_energy_eV": 6.576, "electron_affinity_eV": 0.955}, "values": {"electron_barrier_eV": 2.96, "hole_barrier_eV": 2.661, "work_function_of_slab_underside_eV": 4.365, "vacuum_level_change_on_adding_sheet_eV": -0.387, "rigid_work_of_separation_J_per_m2": 0.268, "spacing_between_outer_planes_A": 3.699}, "cells": [{"contact_thickness": "5 planes", "contact_strains": [0.0108, -0.0213], "area_A2": 86.56, "weight": 0.5, "values": {"electron_barrier_eV": 3.003, "hole_barrier_eV": 2.618, "work_function_of_slab_underside_eV": 4.411, "vacuum_level_change_on_adding_sheet_eV": -0.39, "rigid_work_of_separation_J_per_m2": 0.265, "spacing_between_outer_planes_A": 3.706}, "largest_force_eV_per_A": 0.009, "structure_from_learned_potential": {"cell_A": [[-2.499, 8.658, 0.0], [-9.998, 0.0, 0.0], [0.0, 0.0, 25.847]], "symbols": ["B", "N", "B", "N", "B", "N", "B", "N", "B", "N", "B", "N", "B", "N", "B", "N", "B", "N", "B", "N", "B", "N", "B", "N", "B", "N", "B", "N", "B", "N", "B", "N", "Al", "Al", "Al", "Al", "Al", "Al", "Al", "Al", "Al", "Al", "Al", "Al", "Al", "Al", "Al", "Al", "Al", "Al", "Al", "Al", "Al", "Al", "Al", "Al", "Al", "Al", "Al", "Al", "Al", "Al", "Al", "Al", "Al", "Al", "Al", "Al", "Al", "Al", "Al", "Al", "Al", "Al", "Al", "Al", "Al", "Al", "Al", "Al", "Al", "Al", "Al", "Al", "Al", "Al", "Al"], "positions_A": [[-11.062, 6.383, 18.845], [-11.062, 7.827, 18.836], [-12.312, 8.548, 18.847], [-12.312, 9.992, 18.838], [-13.561, 10.712, 18.838], [-13.562, 12.154, 18.834], [-14.811, 12.875, 18.831], [-14.812, 14.318, 18.834], [-8.564, 6.381, 18.814], [-8.564, 7.824, 18.811], [-9.814, 8.546, 18.82], [-9.814, 9.989, 18.813], [-11.063, 10.711, 18.823], [-11.062, 12.154, 18.818], [-12.312, 12.876, 18.833], [-12.311, 14.319, 18.827], [-6.062, 6.382, 18.804], [-6.063, 7.825, 18.805], [-7.313, 8.546, 18.806], [-7.313, 9.989, 18.812], [-8.563, 10.71, 18.81], [-8.562, 12.154, 18.81], [-9.813, 12.875, 18.811], [-9.813, 14.318, 18.806], [-3.563, 6.381, 18.826], [-3.564, 7.824, 18.832], [-4.813, 8.546, 18.823], [-4.812, 9.989, 18.83], [-6.062, 10.711, 18.822], [-6.062, 12.154, 18.823], [-7.312, 12.875, 18.813], [-7.312, 14.318, 18.81], [-4.772, 7.084, 15.185], [-3.183, 4.726, 15.182], [-1.594, 2.366, 15.18], [-0.0, 0.002, 15.181], [-8.63, 7.867, 15.193], [-7.046, 5.51, 15.185], [-5.456, 3.151, 15.184], [-3.862, 0.788, 15.182], [-10.899, 6.29, 15.181], [-9.308, 3.924, 15.185], [-7.718, 1.565, 15.182], [-1.931, 0.394, 13.14], [-2.84, 6.69, 13.14], [-1.25, 4.329, 13.14], [-9.657, 1.968, 13.14], [-5.794, 1.181, 13.14], [-6.703, 7.478, 13.14], [-5.112, 5.116, 13.14], [-3.522, 2.755, 13.14], [-10.566, 8.265, 13.14], [-8.975, 5.903, 13.14], [-7.385, 3.542, 13.14], [-1.59, 2.361, 11.091], [0.0, 0.0, 11.091], [-10.907, 6.297, 11.091], [-9.316, 3.936, 11.091], [-5.453, 3.148, 11.091], [-3.863, 0.787, 11.091], [-4.772, 7.084, 11.091], [-3.181, 4.723, 11.091], [-7.726, 1.574, 11.091], [-8.634, 7.871, 11.091], [-7.044, 5.51, 11.091], [-1.25, 4.329, 9.042], [-9.657, 1.968, 9.042], [-10.566, 8.265, 9.042], [-8.975, 5.903, 9.042], [-5.112, 5.116, 9.042], [-3.522, 2.755, 9.042], [-1.931, 0.394, 9.042], [-2.84, 6.69, 9.042], [-7.385, 3.542, 9.042], [-5.794, 1.181, 9.042], [-6.703, 7.478, 9.042], [-10.907, 6.297, 7.0], [-9.316, 3.936, 7.0], [-7.726, 1.574, 7.0], [-8.634, 7.871, 7.0], [-4.772, 7.084, 7.0], [-3.181, 4.723, 7.0], [-1.59, 2.361, 7.0], [0.0, 0.0, 7.0], [-7.044, 5.51, 7.0], [-5.453, 3.148, 7.0], [-3.863, 0.787, 7.0]]}, "structure_after_dft": {"cell_A": [[-2.499, 8.658, 0.0], [-9.998, 0.0, 0.0], [0.0, 0.0, 25.847]], "symbols": ["B", "N", "B", "N", "B", "N", "B", "N", "B", "N", "B", "N", "B", "N", "B", "N", "B", "N", "B", "N", "B", "N", "B", "N", "B", "N", "B", "N", "B", "N", "B", "N", "Al", "Al", "Al", "Al", "Al", "Al", "Al", "Al", "Al", "Al", "Al", "Al", "Al", "Al", "Al", "Al", "Al", "Al", "Al", "Al", "Al", "Al", "Al", "Al", "Al", "Al", "Al", "Al", "Al", "Al", "Al", "Al", "Al", "Al", "Al", "Al", "Al", "Al", "Al", "Al", "Al", "Al", "Al", "Al", "Al", "Al", "Al", "Al", "Al", "Al", "Al", "Al", "Al", "Al", "Al"], "positions_A": [[-11.058, 6.387, 18.822], [-11.058, 7.83, 18.824], [-12.307, 8.551, 18.824], [-12.307, 9.994, 18.829], [-13.557, 10.716, 18.826], [-13.557, 12.159, 18.831], [-14.806, 12.88, 18.825], [-14.807, 14.323, 18.83], [-8.559, 6.386, 18.805], [-8.558, 7.829, 18.802], [-9.809, 8.551, 18.808], [-9.808, 9.994, 18.809], [-11.058, 10.716, 18.815], [-11.058, 12.159, 18.816], [-12.308, 12.88, 18.82], [-12.308, 14.323, 18.82], [-6.058, 6.387, 18.806], [-6.059, 7.83, 18.812], [-7.308, 8.551, 18.803], [-7.308, 9.994, 18.809], [-8.558, 10.715, 18.804], [-8.558, 12.158, 18.807], [-9.808, 12.88, 18.805], [-9.808, 14.323, 18.804], [-3.559, 6.387, 18.822], [-3.559, 7.83, 18.829], [-4.809, 8.551, 18.818], [-4.809, 9.994, 18.825], [-6.058, 10.716, 18.815], [-6.059, 12.159, 18.822], [-7.308, 12.881, 18.811], [-7.308, 14.324, 18.817], [-4.772, 7.084, 15.109], [-3.181, 4.723, 15.11], [-1.591, 2.362, 15.11], [0.0, 0.001, 15.109], [-8.633, 7.871, 15.113], [-7.046, 5.513, 15.112], [-5.456, 3.153, 15.11], [-3.865, 0.79, 15.109], [-10.904, 6.296, 15.109], [-9.312, 3.932, 15.111], [-7.722, 1.571, 15.111], [-1.931, 0.394, 13.107], [-2.84, 6.69, 13.107], [-1.25, 4.329, 13.107], [-9.657, 1.968, 13.107], [-5.794, 1.181, 13.107], [-6.703, 7.478, 13.107], [-5.112, 5.116, 13.107], [-3.522, 2.755, 13.107], [-10.566, 8.265, 13.107], [-8.975, 5.903, 13.107], [-7.385, 3.542, 13.107], [-1.59, 2.361, 11.092], [0.0, 0.0, 11.092], [-10.907, 6.297, 11.092], [-9.316, 3.936, 11.092], [-5.453, 3.148, 11.092], [-3.863, 0.787, 11.092], [-4.772, 7.084, 11.092], [-3.181, 4.723, 11.092], [-7.726, 1.574, 11.092], [-8.634, 7.871, 11.092], [-7.044, 5.51, 11.092], [-1.25, 4.329, 9.076], [-9.657, 1.968, 9.076], [-10.566, 8.265, 9.076], [-8.975, 5.903, 9.076], [-5.112, 5.116, 9.076], [-3.522, 2.755, 9.076], [-1.931, 0.394, 9.076], [-2.84, 6.69, 9.076], [-7.385, 3.542, 9.076], [-5.794, 1.181, 9.076], [-6.703, 7.478, 9.076], [-10.907, 6.297, 7.073], [-9.316, 3.936, 7.073], [-7.726, 1.574, 7.073], [-8.634, 7.871, 7.073], [-4.772, 7.084, 7.073], [-3.181, 4.723, 7.073], [-1.59, 2.361, 7.073], [0.0, 0.0, 7.073], [-7.044, 5.51, 7.073], [-5.453, 3.148, 7.073], [-3.863, 0.787, 7.073]]}}, {"contact_thickness": "6 planes", "contact_strains": [0.0108, -0.0213], "area_A2": 86.56, "weight": 0.5, "values": {"electron_barrier_eV": 2.917, "hole_barrier_eV": 2.704, "work_function_of_slab_underside_eV": 4.319, "vacuum_level_change_on_adding_sheet_eV": -0.385, "rigid_work_of_separation_J_per_m2": 0.27, "spacing_between_outer_planes_A": 3.692}, "largest_force_eV_per_A": 0.005, "structure_from_learned_potential": {"cell_A": [[-2.499, 8.658, 0.0], [-9.998, 0.0, 0.0], [0.0, 0.0, 27.833]], "symbols": ["B", "N", "B", "N", "B", "N", "B", "N", "B", "N", "B", "N", "B", "N", "B", "N", "B", "N", "B", "N", "B", "N", "B", "N", "B", "N", "B", "N", "B", "N", "B", "N", "Al", "Al", "Al", "Al", "Al", "Al", "Al", "Al", "Al", "Al", "Al", "Al", "Al", "Al", "Al", "Al", "Al", "Al", "Al", "Al", "Al", "Al", "Al", "Al", "Al", "Al", "Al", "Al", "Al", "Al", "Al", "Al", "Al", "Al", "Al", "Al", "Al", "Al", "Al", "Al", "Al", "Al", "Al", "Al", "Al", "Al", "Al", "Al", "Al", "Al", "Al", "Al", "Al", "Al", "Al", "Al", "Al", "Al", "Al", "Al", "Al", "Al", "Al", "Al", "Al", "Al"], "positions_A": [[-16.312, 5.256, 20.824], [-16.313, 6.699, 20.824], [-17.562, 7.419, 20.822], [-17.563, 8.862, 20.825], [-18.812, 9.584, 20.819], [-18.812, 11.027, 20.824], [-20.061, 11.749, 20.817], [-20.06, 13.192, 20.821], [-13.814, 5.256, 20.82], [-13.812, 6.699, 20.816], [-15.063, 7.421, 20.828], [-15.062, 8.865, 20.816], [-16.312, 9.586, 20.832], [-16.312, 11.03, 20.82], [-17.562, 11.751, 20.83], [-17.563, 13.194, 20.824], [-11.314, 5.255, 20.81], [-11.314, 6.698, 20.809], [-12.564, 7.42, 20.808], [-12.565, 8.862, 20.802], [-13.814, 9.584, 20.805], [-13.814, 11.028, 20.803], [-15.064, 11.75, 20.81], [-15.063, 13.192, 20.81], [-8.813, 5.255, 20.817], [-8.813, 6.698, 20.818], [-10.063, 7.42, 20.812], [-10.063, 8.863, 20.809], [-11.314, 9.584, 20.805], [-11.313, 11.028, 20.807], [-12.564, 11.749, 20.807], [-12.563, 13.192, 20.811], [-4.763, 7.075, 17.19], [-3.174, 4.715, 17.189], [-1.585, 2.361, 17.189], [-0.001, 0.006, 17.19], [-8.633, 7.874, 17.184], [-7.046, 5.515, 17.182], [-5.455, 3.151, 17.182], [-3.856, 0.782, 17.182], [-10.91, 6.304, 17.185], [-9.316, 3.938, 17.183], [-7.723, 1.574, 17.184], [-1.931, 0.394, 15.142], [-2.84, 6.69, 15.142], [-1.25, 4.329, 15.142], [-9.657, 1.968, 15.142], [-5.794, 1.181, 15.142], [-6.703, 7.478, 15.142], [-5.112, 5.116, 15.142], [-3.522, 2.755, 15.142], [-10.566, 8.265, 15.142], [-8.975, 5.903, 15.142], [-7.385, 3.542, 15.142], [-1.59, 2.361, 13.111], [0.0, 0.0, 13.111], [-10.907, 6.297, 13.111], [-9.316, 3.936, 13.111], [-5.453, 3.148, 13.111], [-3.863, 0.787, 13.111], [-4.772, 7.084, 13.111], [-3.181, 4.723, 13.111], [-7.726, 1.574, 13.111], [-8.634, 7.871, 13.111], [-7.044, 5.51, 13.111], [-1.25, 4.329, 11.072], [-9.657, 1.968, 11.072], [-10.566, 8.265, 11.072], [-8.975, 5.903, 11.072], [-5.112, 5.116, 11.072], [-3.522, 2.755, 11.072], [-1.931, 0.394, 11.072], [-2.84, 6.69, 11.072], [-7.385, 3.542, 11.072], [-5.794, 1.181, 11.072], [-6.703, 7.478, 11.072], [-10.907, 6.297, 9.04], [-9.316, 3.936, 9.04], [-7.726, 1.574, 9.04], [-8.634, 7.871, 9.04], [-4.772, 7.084, 9.04], [-3.181, 4.723, 9.04], [-1.59, 2.361, 9.04], [0.0, 0.0, 9.04], [-7.044, 5.51, 9.04], [-5.453, 3.148, 9.04], [-3.863, 0.787, 9.04], [-10.566, 8.265, 7.0], [-8.975, 5.903, 7.0], [-7.385, 3.542, 7.0], [-5.794, 1.181, 7.0], [-1.931, 0.394, 7.0], [-2.84, 6.69, 7.0], [-1.25, 4.329, 7.0], [-9.657, 1.968, 7.0], [-6.703, 7.478, 7.0], [-5.112, 5.116, 7.0], [-3.522, 2.755, 7.0]]}, "structure_after_dft": {"cell_A": [[-2.499, 8.658, 0.0], [-9.998, 0.0, 0.0], [0.0, 0.0, 27.833]], "symbols": ["B", "N", "B", "N", "B", "N", "B", "N", "B", "N", "B", "N", "B", "N", "B", "N", "B", "N", "B", "N", "B", "N", "B", "N", "B", "N", "B", "N", "B", "N", "B", "N", "Al", "Al", "Al", "Al", "Al", "Al", "Al", "Al", "Al", "Al", "Al", "Al", "Al", "Al", "Al", "Al", "Al", "Al", "Al", "Al", "Al", "Al", "Al", "Al", "Al", "Al", "Al", "Al", "Al", "Al", "Al", "Al", "Al", "Al", "Al", "Al", "Al", "Al", "Al", "Al", "Al", "Al", "Al", "Al", "Al", "Al", "Al", "Al", "Al", "Al", "Al", "Al", "Al", "Al", "Al", "Al", "Al", "Al", "Al", "Al", "Al", "Al", "Al", "Al", "Al", "Al"], "positions_A": [[-16.309, 5.259, 20.827], [-16.309, 6.702, 20.833], [-17.558, 7.424, 20.824], [-17.559, 8.867, 20.83], [-18.808, 9.588, 20.822], [-18.808, 11.031, 20.827], [-20.058, 11.753, 20.819], [-20.058, 13.196, 20.825], [-13.81, 5.259, 20.826], [-13.81, 6.702, 20.828], [-15.06, 7.424, 20.828], [-15.059, 8.867, 20.831], [-16.309, 9.588, 20.828], [-16.309, 11.031, 20.833], [-17.558, 11.753, 20.828], [-17.559, 13.196, 20.834], [-11.31, 5.258, 20.816], [-11.31, 6.702, 20.817], [-12.56, 7.423, 20.817], [-12.56, 8.866, 20.816], [-13.81, 9.588, 20.818], [-13.81, 11.031, 20.82], [-15.06, 11.752, 20.822], [-15.06, 13.196, 20.824], [-8.81, 5.259, 20.817], [-8.811, 6.702, 20.822], [-10.06, 7.424, 20.815], [-10.06, 8.867, 20.82], [-11.31, 9.588, 20.814], [-11.31, 11.031, 20.819], [-12.56, 11.752, 20.815], [-12.56, 13.195, 20.818], [-4.769, 7.081, 17.13], [-3.178, 4.72, 17.132], [-1.589, 2.361, 17.134], [-0.002, 0.004, 17.133], [-8.634, 7.869, 17.13], [-7.044, 5.508, 17.131], [-5.454, 3.148, 17.131], [-3.862, 0.786, 17.129], [-10.911, 6.302, 17.13], [-9.319, 3.939, 17.128], [-7.726, 1.574, 17.128], [-1.931, 0.394, 15.099], [-2.84, 6.69, 15.099], [-1.25, 4.329, 15.099], [-9.657, 1.968, 15.099], [-5.794, 1.181, 15.099], [-6.703, 7.478, 15.099], [-5.112, 5.116, 15.099], [-3.522, 2.755, 15.099], [-10.566, 8.265, 15.099], [-8.975, 5.903, 15.099], [-7.385, 3.542, 15.099], [-1.59, 2.361, 13.092], [0.0, 0.0, 13.092], [-10.907, 6.297, 13.092], [-9.316, 3.936, 13.092], [-5.453, 3.148, 13.092], [-3.863, 0.787, 13.092], [-4.772, 7.084, 13.092], [-3.181, 4.723, 13.092], [-7.726, 1.574, 13.092], [-8.634, 7.871, 13.092], [-7.044, 5.51, 13.092], [-1.25, 4.329, 11.084], [-9.657, 1.968, 11.084], [-10.566, 8.265, 11.084], [-8.975, 5.903, 11.084], [-5.112, 5.116, 11.084], [-3.522, 2.755, 11.084], [-1.931, 0.394, 11.084], [-2.84, 6.69, 11.084], [-7.385, 3.542, 11.084], [-5.794, 1.181, 11.084], [-6.703, 7.478, 11.084], [-10.907, 6.297, 9.076], [-9.316, 3.936, 9.076], [-7.726, 1.574, 9.076], [-8.634, 7.871, 9.076], [-4.772, 7.084, 9.076], [-3.181, 4.723, 9.076], [-1.59, 2.361, 9.076], [0.0, 0.0, 9.076], [-7.044, 5.51, 9.076], [-5.453, 3.148, 9.076], [-3.863, 0.787, 9.076], [-10.566, 8.265, 7.046], [-8.975, 5.903, 7.046], [-7.385, 3.542, 7.046], [-5.794, 1.181, 7.046], [-1.931, 0.394, 7.046], [-2.84, 6.69, 7.046], [-1.25, 4.329, 7.046], [-9.657, 1.968, 7.046], [-6.703, 7.478, 7.046], [-5.112, 5.116, 7.046], [-3.522, 2.755, 7.046]]}}], "notes_on_the_results": {"notes": ["in the first cell, a second start, pressed to 2.2 Å from the contact, found no lower minimum close to it", "in the second cell, a second start, pressed to 2.2 Å from the contact, found no lower minimum close to it"]}, "run_times": ["starting structure from the learned potential PET-MAD, 2 runs (87 to 98 atoms): 47 to 53 s each on 16 vCPUs (AMD EPYC).", "r²SCAN+rVV10 relaxation in our DFT code, 3 runs (87 atoms): 72 to 1,205 s each on 16 vCPUs (AMD EPYC).", "r²SCAN+rVV10 single point in our DFT code, 2 runs (87 to 98 atoms): 83 to 101 s each on 60 vCPUs (AMD EPYC).", "r²SCAN+rVV10 single points on the whole and its two parts in our DFT code (87 atoms): 64 s on 16 vCPUs (AMD EPYC).", "r²SCAN+rVV10 relaxation in our DFT code, 3 runs (98 atoms): 52 to 464 s each on 60 vCPUs (AMD EPYC).", "r²SCAN+rVV10 single points on the whole and its two parts in our DFT code (98 atoms): 43 s on 60 vCPUs (AMD EPYC)."]}